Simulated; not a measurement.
{"formula": "NbPd6Zn", "space_group": "P4/mmm", "property": "orbital make-up of the electronic states", "method": {"name": "r²SCAN, with Löwdin's projections of the states", "program": "our DFT code", "known_error": "In our tests on 61 crystals, our DFT code and VASP agreed within 0.05 eV on a centre and 1 point on a share nine times in ten, but another choice of orbitals often changes a share by 10 to 60% of itself, and typically moves a centre by 0.1 eV, or by 0.3 for an early metal's d and 0.7 for a metal's p."}, "notes": ["Our DFT code projects the states on free atoms' orbitals, made orthogonal by Löwdin's method, and our own script averages over energy, so counts and shares are approximate.", "A shell's centre is the mean energy of the middle 80% of its filled states, over all its element's atoms, and its marks are the means around their 10% and 90% points. Its count includes its share of the bonds, so a formally empty shell has one too.", "In our tests against measurement (in arXiv:1505.05245 and arXiv:2007.11150), r²SCAN put the d states of Zn and Cd 1.6 to 3.2 eV too high.", "Energies are from the Fermi level, and states are counted down to −12 eV, or −17 for Nb 4d and Zn 3d. A shell may have gaps between its marks, so its centre is a mean and needn't be a level. Weight in a distant band can pull a mark far out, and the centre too.", "Densities of states are of both spins, and are converged to about 5%, except beside narrow peaks and in dips. Those at the Fermi level are averaged over about 0.1 eV, so beside a steep edge they take in its tail.", "The rest of the states lies in shells that aren't named, such as most elements' outer s, or in no orbital, as between the atoms. Most metals' empty p shells aren't projected on, so their neighbours' counts and shares take in part of that weight."], "values": {"filled_shells": {"Nb 4d": {"electrons_per_atom": 3.9, "centre_eV": -3.23, "lower_mark_eV": -5.3, "upper_mark_eV": -0.7}, "Pd 4d": {"electrons_per_atom": 9.3, "centre_eV": -2.94, "lower_mark_eV": -5.0, "upper_mark_eV": -0.9}, "Zn 3d": {"electrons_per_atom": 10.0, "centre_eV": -6.95, "lower_mark_eV": -7.0, "upper_mark_eV": -6.4}}, "states_at_the_fermi_level_per_eV_per_atom": 0.37, "mean_states_per_eV_per_atom_in_ranges_from_the_fermi_level": {"−1.5 to 0 eV": 1.04, "−0.3 to 0 eV": 0.62, "0 to 0.3 eV": 0.2, "0 to 1.5 eV": 0.53}, "shares_at_the_fermi_level_percent": {"Pd 4d": 64, "Nb 4d": 16, "the rest": 20}, "states_at_the_fermi_level_per_eV_per_atom_of_its_element": {"Nb 4d": 0.47, "Pd 4d": 0.32, "Zn 3d": 0.008}}, "structure": {"cell": {"a": 3.926, "c": 7.736}, "sites": [["Nb", "1a", 0, 0, 0], ["Pd", "1c", 0.5, 0.5, 0], ["Pd", "1d", 0.5, 0.5, 0.5], ["Pd", "4i", 0, 0.5, 0.2479], ["Zn", "1b", 0, 0, 0.5]], "relaxed_in": "r²SCAN", "starting_structure": "a calculated one from the Alexandria database"}, "ground_state": {"method": "r²SCAN", "program": "our DFT code", "energy_above_hull_meV_per_atom": 0, "magnetic_order": "none"}, "notes_on_the_results": {"notes": ["Within 1.5 eV of the Fermi level the density of states, per eV and atom and averaged over about 0.1 eV, is highest (1.63) at the lower end of that range. Within 1.5 eV of the Fermi level it is lowest (0.11) at +0.40 eV."]}, "run_times": {"this_property": ["Our DFT code, r²SCAN single point with density of states (8 atoms, 405 k-points, 2,601-point k-mesh for the density of states): 15 s on 16 vCPUs (AMD EPYC)."]}}